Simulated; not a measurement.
{"formula": "Ti3RhC2", "space_group": "P6_3/mmc", "property": "plasma frequency and Fermi velocity", "method": {"name": "r²SCAN", "program": "The DFT code and BoltzTraP2 26.3.1", "known_error": "In our tests on 28 metals, its plasma frequencies missed the measured ones by 13% in the median and were mostly too high, most of all in the magnets Fe and FeSn, at 1.7 and 2.6 times the measured."}, "notes": ["BoltzTraP2 interpolated the bands from 880 irreducible k-points. The sums over the Fermi surface are at 300 K, without spin–orbit coupling. The plasma frequency is Drude's, unscreened. All electrons are taken to have one mean free path λ, which isn't calculated. Correlations that make electrons heavier are left out."], "structure": {"cell": {"a": 3.041, "c": 17.756}, "sites": [["Ti", "2a", 0, 0, 0], ["Ti", "4f", "1/3", "2/3", 0.1362], ["Rh", "2b", 0, 0, 0.25], ["C", "4f", "1/3", "2/3", 0.5728]], "relaxed_in": "r²SCAN", "starting_structure": "a calculated one, made by putting other elements into a structure from the Materials Project or the Crystallography Open Database and relaxing it with the learned potential PET-OMat"}, "values": {"plasma_frequency_eV": 3.86, "rms_fermi_velocity_1e5_m_per_s": 4.61, "resistivity_times_mean_free_path_1e-16_ohm_m2": 16.4, "lowest_plasma_frequency_eV": 2.6, "highest_plasma_frequency_eV": 4.35, "resistivity_times_mean_free_path_along_best_axis_1e-16_ohm_m2": 13.6, "resistivity_times_mean_free_path_along_worst_axis_1e-16_ohm_m2": 28.2}, "ground_state": {"method": "r²SCAN", "program": "dft", "energy_above_hull_meV_per_atom": 50, "magnetic_order": "none"}, "notes_on_the_results": {"notes": ["The plasma frequency is 4.35 eV in the ab plane and 2.60 along c, with a root mean square of 3.86. On their own k-mesh, these sums have 0.32 states per eV and atom at the Fermi level.", "The resistivity times λ is 13.6 × 10⁻¹⁶ Ω m² in the ab plane and 28.2 along c, with a harmonic mean of 16.4."]}, "run_times": {"this_property": ["r²SCAN single point with band energies (12 atoms, 507 k-points, bands at 54 k-points): 15 s on 4 vCPUs (AMD EPYC).", "r²SCAN single point with band energies, 6 runs (12 atoms, 507 k-points): from 8 s (bands at 156 k-points) to 25 s (bands at 880 k-points) on 16 vCPUs (AMD EPYC), summing to 82 s.", "BoltzTraP2, band interpolation and Boltzmann transport, 4 runs (12 atoms, 6 bands): from 5 s (54 irreducible k-points) to 9 s (880 irreducible k-points) on 4 vCPUs (AMD EPYC), summing to 26 s.", "Together these used 25 vCPU-minutes."]}}